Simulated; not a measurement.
{"formula": "Mg3Si6P8", "space_group": "P4_332", "property": "elastic stiffness", "method": {"name": "r²SCAN, from the stresses under strains of about 1% with the atoms relaxed, at 0 K", "program": "dft", "known_error": "In our tests of r²SCAN on semiconductors and insulators without moments, the bulk modulus was typically 6% from the measured one (167 crystals), and the shear modulus 4%, mostly too high (57)."}, "notes": ["The constants are the independent ones, in Voigt's notation.", "The first three moduli are a polycrystal's, as Hill's means of Reuss's and Voigt's bounds, and they give the sound speeds and the Debye temperature. The hydrostatic bulk modulus is a single crystal's, in the limit of zero pressure. The minimum conductivity is Cahill's estimate of what vibrations alone would carry in the same solid fully disordered, at high temperature, and isn't the crystal's.", "An elastically stable crystal can still have unstable vibrations.", "The remaining notes are on the crystal's structure and ground state.", "The gap in r²SCAN is typically 20 to 30% too narrow, by our tests."], "structure": {"cell": {"a": 11.287}, "sites": [["Mg", "4a", 0.125, 0.125, 0.125], ["Mg", "8c", 0.4888, 0.4888, 0.4888], ["Si", "24e", 0.049, 0.3198, 0.4205], ["P", "8c", 0.3537, 0.3537, 0.3537], ["P", "24e", 0.1117, 0.1374, 0.3757]], "relaxed_in": "r²SCAN", "starting_structure": "a calculated one from the Open Quantum Materials Database"}, "values": {"bulk_modulus_GPa": 56.4, "shear_modulus_GPa": 34.2, "young_modulus_GPa": 85.3, "poisson_ratio": 0.25, "elastically_stable": true, "elastic_constants_GPa": {"C11": 90.8, "C12": 39.2, "C44": 41.3}, "density_g_per_cm3": 2.26, "hydrostatic_bulk_modulus_GPa": 56.4, "bulk_modulus_bounds_GPa": [56.4, 56.4], "shear_modulus_bounds_GPa": [33.3, 35.1], "universal_anisotropy_index": 0.27, "bulk_over_shear_modulus": 1.65, "young_moduli_along_x_y_z_GPa": [67.2, 67.2, 67.2], "linear_compressibilities_along_x_y_z_per_TPa": [5.91, 5.91, 5.91], "longitudinal_sound_speed_km_per_s": 6.72, "transverse_sound_speed_km_per_s": 3.89, "mean_sound_speed_km_per_s": 4.32, "debye_temperature_K": 465, "minimum_lattice_thermal_conductivity_W_per_m_K": 1.1}, "ground_state": {"method": "r²SCAN", "program": "dft", "energy_above_hull_meV_per_atom": 8, "magnetic_order": "none"}, "run_times": {"this_property": ["r²SCAN relaxation in a fixed cell for the elastic constants, 3 runs (68 atoms, 3×3×3 k-mesh): from 27 s (3 steps) to 83 s (5 steps) on 16 vCPUs (AMD EPYC), summing to 3.0 min."]}}